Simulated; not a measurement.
{"formula": "Ti5Ta5Nb2", "space_group": "P-1", "property": "orbital make-up of the electronic states", "method": {"name": "r²SCAN, with Löwdin's projections of the states", "program": "our DFT code", "known_error": "In our tests on 61 crystals, our DFT code and VASP agreed within 0.05 eV on a centre and 1 point on a share nine times in ten, but another choice of orbitals often changes a share by 10 to 60% of itself, and typically moves a centre by 0.1 eV, or by 0.3 for an early metal's d and 0.7 for a metal's p."}, "notes": ["Our DFT code projects the states on free atoms' orbitals, made orthogonal by Löwdin's method, and our own script averages over energy, so counts and shares are approximate.", "A shell's centre is the mean energy of the middle 80% of its filled states, over all its element's atoms, and its marks are the means around their 10% and 90% points. Its count includes its share of the bonds, so a formally empty shell has one too.", "Energies are from the Fermi level, and states are counted down to −17 eV. A shell may have gaps between its marks, so its centre is a mean and needn't be a level. Weight in a distant band can pull a mark far out, and the centre too.", "Densities of states are of both spins, and are converged to about 5%, except beside narrow peaks and in dips. Those at the Fermi level are averaged over about 0.1 eV, so beside a steep edge they take in its tail.", "The rest of the states lies in shells that aren't named, such as most elements' outer s, or in no orbital, as between the atoms. Most metals' empty p shells aren't projected on, so their neighbours' counts and shares take in part of that weight.", "These states are calculated without spin–orbit coupling, which would split Ta 5d."], "values": {"filled_shells": {"Ti 3d": {"electrons_per_atom": 2.8, "centre_eV": -1.2, "lower_mark_eV": -2.9, "upper_mark_eV": -0.2}, "Ta 5d": {"electrons_per_atom": 4.1, "centre_eV": -1.65, "lower_mark_eV": -3.3, "upper_mark_eV": -0.4}, "Nb 4d": {"electrons_per_atom": 4.5, "centre_eV": -1.64, "lower_mark_eV": -3.3, "upper_mark_eV": -0.4}}, "states_at_the_fermi_level_per_eV_per_atom": 1.52, "mean_states_per_eV_per_atom_in_ranges_from_the_fermi_level": {"−1.5 to 0 eV": 1.53, "−0.3 to 0 eV": 1.53, "0 to 0.3 eV": 1.43, "0 to 1.5 eV": 0.89}, "shares_at_the_fermi_level_percent": {"Ti 3d": 44, "Ta 5d": 29, "Nb 4d": 12, "the rest": 15}, "states_at_the_fermi_level_per_eV_per_atom_of_its_element": {"Ti 3d": 1.6, "Ta 5d": 1.04, "Nb 4d": 1.12}}, "structure": {"cell": {"a": 2.846, "b": 7.137, "c": 10.756, "alpha": 100.38, "beta": 94.43, "gamma": 97.48}, "sites": [["Ti", "1a", 0, 0, 0], ["Ti", "2i", 0.2286, 0.3319, 0.4138], ["Ti", "2i", 0.2894, 0.6586, 0.0854], ["Ta", "1f", 0.5, 0, 0.5], ["Ta", "2i", 0.0232, 0.3327, 0.6689], ["Ta", "2i", 0.4538, 0.6729, 0.8315], ["Nb", "2i", 0.2523, 0.0028, 0.7508]], "relaxed_in": "r²SCAN", "starting_structure": "a calculated one from the Alexandria database"}, "ground_state": {"method": "r²SCAN", "program": "our DFT code", "energy_above_hull_meV_per_atom": 62, "magnetic_order": "none"}, "notes_on_the_results": {"notes": ["Within 1.5 eV of the Fermi level the density of states, per eV and atom and averaged over about 0.1 eV, is highest (1.69) at −1.25 eV. It stays above half of that from −1.48 to +0.88 eV. Within 1.5 eV of the Fermi level it is lowest (0.35) at +1.30 eV."]}, "run_times": {"this_property": ["Our DFT code, r²SCAN single point with density of states (12 atoms, 260 k-points, 1,610-point k-mesh for the density of states): 1.9 min on 16 vCPUs (AMD EPYC)."]}}